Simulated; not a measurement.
{"formula": "SrZnAl", "space_group": "C2/m", "property": "plasma frequency and Fermi velocity", "method": {"name": "r²SCAN", "program": "The DFT code and BoltzTraP2 26.3.1", "known_error": "In our tests on 28 metals, its plasma frequencies missed the measured ones by 13% in the median and were mostly too high, most of all in the magnets Fe and FeSn, at 1.7 and 2.6 times the measured."}, "notes": ["BoltzTraP2 interpolated the bands from 384 irreducible k-points. The sums over the Fermi surface are at 300 K, without spin–orbit coupling. The plasma frequency is Drude's, unscreened. All electrons are taken to have one mean free path λ, which isn't calculated. Correlations that make electrons heavier are left out."], "structure": {"cell": {"a": 10.968, "b": 4.654, "c": 7.791, "beta": 132.57}, "sites": [["Sr", "4i", 0.0512, 0, 0.31], ["Zn", "4i", 0.3266, 0, 0.259], ["Al", "4i", 0.339, 0, 0.9053]], "relaxed_in": "r²SCAN", "starting_structure": "a calculated one, made by putting other elements into a structure from the Materials Project or the Crystallography Open Database and relaxing it with the learned potential PET-OMat"}, "values": {"plasma_frequency_eV": 3.89, "rms_fermi_velocity_1e5_m_per_s": 5.08, "resistivity_times_mean_free_path_1e-16_ohm_m2": 18.3, "lowest_plasma_frequency_eV": 3.08, "highest_plasma_frequency_eV": 4.35, "resistivity_times_mean_free_path_along_best_axis_1e-16_ohm_m2": 15.2, "resistivity_times_mean_free_path_along_worst_axis_1e-16_ohm_m2": 29.5}, "ground_state": {"method": "r²SCAN", "program": "dft", "energy_above_hull_meV_per_atom": 15, "magnetic_order": "none"}, "notes_on_the_results": {"notes": ["The plasma frequency is 4.35 eV along b, 4.12 at 14° from a and 3.08 at 14° from the normal to the ab plane, with a root mean square of 3.89. On their own k-mesh, these sums have 0.55 states per eV and atom at the Fermi level.", "The resistivity times λ is 15.2 × 10⁻¹⁶ Ω m² at 10° from a, 15.6 along b and 29.5 at 10° from the normal to the ab plane, with a harmonic mean of 18.3."]}, "run_times": {"this_property": ["r²SCAN single point with band energies (6 atoms, 320 k-points, bands at 143 k-points): 18 s on 4 vCPUs (AMD EPYC).", "r²SCAN single point with band energies, 2 runs (6 atoms, 320 k-points): 13 s (bands at 384 k-points) and 14 s (bands at 320 k-points) on 16 vCPUs (AMD EPYC).", "BoltzTraP2, band interpolation and Boltzmann transport, 2 runs (6 atoms, 3 bands): 7 s (143 irreducible k-points) and 8 s (384 irreducible k-points) on 4 vCPUs (Intel Xeon).", "Together these used 9.4 vCPU-minutes."]}}